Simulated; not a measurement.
{"formula": "HfTiO4", "space_group": "P2/c", "property": "point defect", "of": {"defect": "Ti vacancy"}, "method": {"name": "r²SCAN supercell at one k-point, searched from several starting structures in PBEsol, corrected for its size, and set against HSE06's band edges", "program": "VASP 6.6.1, with our DFT code for the band edges and the permittivity, and pydefect 0.10.1 for the correction", "known_error": "This sort of defect wasn't checked systematically, but donors' levels deeper than 0.1 eV were 0.4 eV from measured ones on average, and anion vacancies' 0.6 eV; formation energies were 0.5 eV off for Schottky and Frenkel pairs, nearly all in halides, and a like calculation of neutral oxygen vacancies was 0.8 eV off."}, "notes": ["Charges from +4 to −4 were calculated, in a supercell of 96 atoms whose images lie 10.3 Å apart. There, at one mean-value k-point, away from Γ, VASP relaxed 81 defect structures with PBEsol, and then, with r²SCAN, the best at each charge that the defect held. A relaxation stops, often at its first step in the second functional, once it is predicted to gain under 4 meV more in the first or 8 meV in the second, and that gain is counted. One that runs out of steps may have up to 50 meV left. The size correction (after Kumagai and Oba) uses a static permittivity of 19 to 44 by axis.", "At a charge of −2 or above, the vacancy's holes can bond the anions around it in many ways. So further starting structures brought those anions together, or moved one towards the empty site. The most promising new structures, if any, were also relaxed in r²SCAN, and count where it finds them clearly lower. A still lower one isn't ruled out.", "The remaining notes are on the crystal's structure and ground state.", "In a wide-gap oxide of Ti, V, Nb, Ta, Mo or W, the gap in r²SCAN is typically 0 to 15% below the measured edge of absorption, by our tests."], "caution": "Some of these results are doubtful; see the notes after them.", "structure": {"cell": {"a": 4.884, "b": 5.163, "c": 5.021, "beta": 97}, "sites": [["Hf", "2e", 0, 0.2369, 0.25], ["Ti", "2f", 0.5, 0.6971, 0.25], ["O", "4g", 0.2377, 0.0764, 0.5902], ["O", "4g", 0.2544, 0.4355, 0.9944]], "relaxed_in": "r²SCAN", "starting_structure": "a calculated one from the Alexandria database"}, "values": {"host_band_gap_eV": 4.83, "stable_charges": null, "transition_levels": [{"charges": "+4/+2", "above_valence_band_eV": null, "below_conduction_band_eV": null}, {"charges": "+2/+1", "above_valence_band_eV": null, "below_conduction_band_eV": null}, {"charges": "+1/0", "above_valence_band_eV": 1.29, "below_conduction_band_eV": 3.54}, {"charges": "0/-4", "above_valence_band_eV": 2.09, "below_conduction_band_eV": 2.74}], "formation_energy_with_fermi_level_at_valence_band_top_eV": {"+4": 1.65, "+3": 2.64, "+2": null, "+1": 4.37, "0": 5.66, "-1": 8.02, "-2": 10.1, "-3": 12.13, "-4": 14.0}, "formation_energy_with_fermi_level_in_mid_gap_eV": 4.35, "growth_for_these_energies": {"favours_the_defect": "most", "chemical_potentials_from_elements_at_0_K_eV": {"Ti": -7.78}, "in_equilibrium_with": ["the phases into which the crystal would decompose, in its place", "O₂ gas at 1000 K and 1 bar", "solid TiO₂ from the Materials Project"]}, "opposite_growth": {"chemical_potentials_from_elements_at_0_K_eV": {"Ti": -1.98}, "in_equilibrium_with": ["the phases into which the crystal would decompose, in its place", "solid TiO₂ from the Materials Project", "solid Ti₅O₉"], "adds_to_formation_energy_eV": 5.8}, "unpaired_electrons": {"+4": 2, "+2": 0, "+1": 1, "0": 0, "-4": 0}}, "ground_state": {"method": "r²SCAN", "program": "our DFT code", "energy_above_hull_meV_per_atom": 17, "magnetic_order": "none"}, "notes_on_the_results": {"notes": ["Aligned by the mean electrostatic potential, HSE06's valence-band top lies 0.69 eV below r²SCAN's, and its conduction-band bottom 0.63 eV above r²SCAN's, whose gap is 3.51 eV with the supercell's settings. These values leave out spin–orbit coupling, which hardly changes the ground state's gap. Unless it is said below, a deep level stays put while those edges move, so its depth changes by that edge's shift.", "The level (0/−4) takes more than one electron at once (negative U), and there the charge −1 lies 0.28 eV higher, −2 lies 0.27 eV higher and −3 lies 0.22 eV higher.", "At a charge of −4, its 6 nearest O (at first 1.84 to 2.13 Å away) move about 0.15 Å outwards. At a charge of 0, one O atom nearby moves 2.0 Å, into the empty site, and then has 2 O at 1.43 to 1.48 Å. At a charge of +1, with one unpaired electron and 62% of the atoms' spin on two O, one O atom nearby moves 1.9 Å, into the empty site, and then has 2 O at 1.41 to 1.45 Å. At a charge of +4, with two unpaired electrons and 88% of the atoms' spin on five O, one O atom nearby moves 1.5 Å towards the site, and then has 2 O at 1.34 to 1.37 Å, while one other O atom moves 0.9 Å, and 5 atoms have between them formed 3 O–O bonds of 1.32 to 1.37 Å.", "At a charge of +2 it or the atoms near it can rearrange, but the best such structure that was found misses being stable by 0.21 eV where it comes nearest: one O atom nearby moves 2.2 Å, into the empty site, and then has 2 O at 1.34 Å.", "These energies put the crystal 17 meV per atom above its competing phases of other formulas, which is within the functional's error, so it is taken as level with them, which narrows the chemical potentials' range or fixes them.", "At a charge of 0 the defect can capture an electron from the conduction-band bottom, which frees 2.47 eV. Its luminescence isn't settled, since with the atoms held the charge of −1 didn't stay on the defect, so these numbers are only for information. The atoms then rearrange, by 12.6 amu^½ Å in mass-weighted distance, and give 2.02 eV to phonons, so the emission peaks at 0.44 eV. Of that relaxation, 0.13 eV is the correction for the cell's size, mostly for the ions' polarisation beyond it. The motion and its forces are only those within the cell. An atom moves by 1.5 Å or more, so that distance is too long if a like site lies nearer. By the forces that set off that motion, the phonons' mean energy is 14 meV, and so the Huang–Rhys factor is 149. That makes the band 0.39 eV wide at half its height in the cold, and 0.77 eV at 300 K. The two states' parabolas cross 0.02 eV up, which is the classical barrier to capture without light. Any error in HSE06's gap passes into these energies. This capture is at the level (0/−1), 2.36 eV above the valence-band top and 2.47 eV below the conduction-band bottom. That isn't among the levels above, since the state at a charge of −1 misses being stable by 0.28 eV where it comes nearest. In that state, with one unpaired electron and 88% of the atoms' spin on two O, its 6 nearest O (at first 1.84 to 2.13 Å away) move by up to 0.3 Å outwards and 0.2 Å inwards, and two O have formed a bond of 1.33 Å.", "The closed shell at a charge of +2 came out unstable beside a stable open one, from whose structure it wasn't started. So a lower form or spin of it may have been missed, and its energy and levels aren't settled. With the Fermi level at the conduction-band bottom, Hf on Ti's site and a distant vacancy of Hf together cost 0.7 eV less, so there this vacancy may turn into such a pair.", "These numbers aren't settled, and are only for information. The charges that came out stable are +4, +1, 0 and −4. With the Fermi level at the valence-band top, the formation energy came out at 3.67 eV at a charge of +2. Counted from the valence-band top, the runs put the level (+4/+1) at 0.90 eV.", "O₂ is taken as no richer than at 1000 K and 1 bar, and all else is at 0 K. With the Fermi level less than 1.33 eV below the conduction-band bottom its energy is below zero, so it would form until it had pushed the Fermi level back.", "The size correction reaches 1.7 eV, so the energy at a charge of −4 is less sure. Each charge's spin was chosen at a k-point that splits degenerate levels, and in PBEsol unless another came close there, so a higher one may be the true one. Only the nearest neighbours are listed, so longer bonds may be left out. In such a compound of Ti, HSE06's gap may be too wide as well as too narrow, and the levels' depths err with it. The edges' error also passes into the formation energies of charged states, and of those with a shallow or localised carrier."]}, "run_times": {"this_property": ["Our DFT code, r²SCAN single point (12 atoms, 90 k-points): 10 s on 4 vCPUs (AMD EPYC).", "Our DFT code, HSE06 single point with band energies (12 atoms, 40 k-points, bands at 5 k-points): 46 s on 16 vCPUs (AMD EPYC).", "Our DFT code, r²SCAN single point with band energies (12 atoms, 160 k-points, bands at 4 k-points): 12 s on 4 vCPUs (AMD EPYC).", "Our DFT code, r²SCAN DFPT Γ-point phonons, permittivity and Born charges with their ground state (12 atoms, 90 k-points, further k-points of its own for the field's response): 23 s on 16 vCPUs (AMD EPYC).", "pydefect, finite-size charge corrections, 77 runs: 2 to 4 s each on 4 vCPUs, summing to 3.7 min.", "Its runs, timed or not, include those on the perfect crystal, and any on an element, but not those behind its hull of competing phases."]}}